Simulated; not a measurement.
{"formula": "Na4HgP2", "space_group": "R-3m", "property": "point defect", "of": {"defect": "Fe on Hg's site"}, "method": {"name": "r²SCAN+rVV10 supercell at one k-point, searched from several starting structures in PBEsol, corrected for its size, and set against HSE06's band edges", "program": "VASP 6.6.1, with our DFT code for the band edges and the permittivity, and pydefect 0.10.1 for the correction", "known_error": "Twenty-nine levels of Ti to Cu, nearly all in tetrahedral semiconductors, were 0.2 eV from measured ones on average, but both in gaps of over 3.5 eV were 0.8 too high; formation energies were 0.5 eV off for Schottky and Frenkel pairs, nearly all in halides, and a like calculation of neutral oxygen vacancies was 0.8 eV off."}, "notes": ["Charges from +2 to −2 were calculated, in a supercell of 56 atoms whose images lie 9.9 Å apart. There, at one mean-value k-point, away from Γ, VASP relaxed 21 defect structures with PBEsol, and then, with r²SCAN+rVV10, the best at each charge that the defect held. A relaxation stops, often at its first step in the second functional, once it is predicted to gain under 4 meV more in the first or 8 meV in the second, and that gain is counted. One that runs out of steps may have up to 50 meV left. The size correction (after Kumagai and Oba) uses a static permittivity of 6.9 to 11.9 by axis.", "An electron that might trap itself beside it wasn't sought. Only the nearest neighbours are listed, so longer bonds may be left out.", "The remaining notes are on the crystal's structure and ground state.", "Without spin–orbit coupling, a narrow gap in r²SCAN+rVV10 of a compound of Sb, Te, Hg or Tl can be too wide as well as too narrow."], "caution": "Some of these results are doubtful; see the notes after them.", "values": {"stable_charges": null, "transition_levels": null, "formation_energy_with_fermi_level_at_valence_band_top_eV": null, "formation_energy_with_fermi_level_in_mid_gap_eV": null}, "structure": {"cell": {"a": 4.949, "c": 25.442}, "sites": [["Na", "6c", 0, 0, 0.2066], ["Na", "6c", 0, 0, 0.4019], ["Hg", "3a", 0, 0, 0], ["P", "6c", 0, 0, 0.0937]], "relaxed_in": "r²SCAN+rVV10", "starting_structure": "a measured one from the Crystallography Open Database"}, "ground_state": {"method": "r²SCAN+rVV10", "program": "our DFT code", "energy_above_hull_meV_per_atom": 0, "magnetic_order": "none"}, "notes_on_the_results": {"notes": ["The band edges are HSE06's, by our DFT code, 1.6 eV apart. Aligned by the mean electrostatic potential, HSE06's valence-band top lies 0.25 eV below r²SCAN+rVV10's, and its conduction-band bottom 0.16 eV above r²SCAN+rVV10's, whose gap is 1.17 eV with the supercell's settings. These values leave out spin–orbit coupling, which narrows the ground state's gap by 0.06 eV. Unless it is said below, a deep level stays put while those edges move, so its depth changes by that edge's shift.", "The defect's levels aren't settled, since at a charge of +2 a run didn't finish or didn't settle.", "The study goes on without counting those runs of the defect, so none of the numbers below is settled. That leaves no calculated state at a charge of +2, though one there may be stable. It may lie far lower, so any formation energy below may be far too high, and any charge beyond those that were calculated is a guess. As the Fermi level rises through the gap, the defect's charge goes from 0 to −1. (0/−1) lies 0.85 eV above the valence-band top and 0.73 eV below the conduction-band bottom.", "At a charge of 0, with four unpaired electrons and 94% of the atoms' spin on one Fe, it has 2 P at 2.21 Å, where Hg had 2 P at 2.38 Å. At a charge of −1, with three unpaired electrons and 98% of the atoms' spin on one Fe, it has 2 P at 2.25 Å, where Hg had 2 P at 2.38 Å.", "Formation energy, not settled: 1.45 eV with the Fermi level in mid-gap (1.45 eV at the valence-band top and 0.72 eV at the conduction-band bottom), under the conditions of growth that favour the defect most, with chemical potentials, counted from the elements at 0 K, of −0.33 eV for Fe and −0.20 eV for Hg, in equilibrium with solid Na₃P from the Materials Project and solid NaFeP (structure by analogy).", "At a charge of −1 the defect can capture a hole from the valence-band top, which frees 0.85 eV. Its luminescence isn't settled, since the run at a charge of 0 with the atoms held didn't finish.", "At a charge of +2 at least one starting structure didn't settle, or rearranged the whole cell, and is left out. Where Fe has a partly filled d or f shell, its levels are less sure, since r²SCAN misplaces such a shell."]}, "run_times": {"this_property": ["Our DFT code, r²SCAN single point, 2 runs (7 atoms): 5 s (50 k-points) and 8 s (256 k-points) on 4 vCPUs (AMD EPYC).", "Our DFT code, r²SCAN single point with band energies, 4 runs (7 atoms, 50 k-points): from 6 s (bands at 19 k-points) to 8 s (bands at 56 k-points) on 4 vCPUs (AMD EPYC), summing to 28 s.", "Our DFT code, HSE06 single point with band energies (7 atoms, 108 k-points, bands at 3 k-points): 36 s on 16 vCPUs (Intel Xeon).", "Our DFT code, r²SCAN single point with band energies (7 atoms, 108 k-points, bands at 4 k-points): 7 s on 4 vCPUs (Intel Xeon).", "Our DFT code, r²SCAN DFPT Γ-point phonons, permittivity and Born charges with their ground state (7 atoms, 108 k-points, further k-points of its own for the field's response): 50 s on 16 vCPUs (Intel Xeon).", "pydefect, finite-size charge corrections, 20 runs: 2 to 4 s each on 4 vCPUs (AMD EPYC), summing to 50 s.", "Its runs, timed or not, include those on the perfect crystal, and any on an element, but not those behind its hull of competing phases."]}}